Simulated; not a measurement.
{"what": "Modifying a surface, as before an etch: added S, on bare InP(110)", "coverage": "18 S atoms in the cell, which is 12.2 per nm², or 3 for each (1×1) cell of the unreconstructed face", "series": "The coverage changes, through 1, 3, 6, 12, 18 and 24 in the cell.", "method": "Plane-wave PAW DFT in our DFT code, with a smooth cutoff centred on 570 eV, a Γ-centred 3×3 mesh, a dipole correction, and Gaussian smearing of 0.02 eV, extrapolated to zero. Slabs and gases were relaxed in r²SCAN+rVV10. RPBE, rev-vdW-DF2 and HSE06 are single points on the r²SCAN+rVV10 structures and lattice, and of those only rev-vdW-DF2 has dispersion. The cell keeps the untreated lattice, so a modified layer can be strained. Energies have no zero-point, thermal or spin–orbit terms, and none is a barrier. Each slab's energy had a search for lower electronic states, spin-polarised ones included (a lighter one in HSE06). Each gas is the lowest of a few shapes, in each functional's own lowest spin, which needn't be the measured ground state.", "starting_surface": "In₃₀P₃₀, over 147.0 Å². The slab was cut from the bulk crystal, with 5 atomic layers and a bare, relaxed back. The lowest 2 are held.", "search": "Basin hopping with short anneals, on the learned potentials PET-MAD-XS and PET-MAD-S (1.6), which have no spin, tried 18,181 structures, with the added atoms on the surface, in its bonds and beneath it. From the lowest, 200 more were tried on another learned potential. The lowest structures at a neighbouring coverage (after a further search) and with other added elements were also tried here, first on a learned potential. The surface's own atoms could move, but none was added or lost. A structure didn't count if a molecule had come off, if two like added atoms had bonded, if one lay among the held atoms, or if it stood over 6 Å above the starting top. DFT calculated 20 of them and relaxed 10, with PET-MAD-S choosing the optimiser's steps. The lowest in this cell needn't be the real surface's form, nor one that it can reach.", "known_errors": "This kind's check against measurements passed for structures, and missed for energies and levels. In r²SCAN+rVV10, 25 bond lengths of adatoms on metals, Si and Ge were off by a mean 1.3% (0.03 Å), and the commonest site was right in all 30 layers, though for I on Ni(100) the lowest structure was a rebuilt one, and not the measured overlayer. It overbound H, O, Cl and I on metals by a mean 12% of the bond to the free atom (0.41 eV in 14 cases, against a mark of 8%), and by 28% in the four with a halogen. On those 14, rev-vdW-DF2 erred by 12% and RPBE by 5%. They take the lowest calculated coverage, which can be below the measured one. In r²SCAN+rVV10, eight changes of a work function, ionisation energy or electron affinity were off by a mean 38% (0.51 eV, against a mark of 25%), and 11 of 12 measured signs were right. The largest error was 87% (2.6 eV), for O on diamond, where the search found a rebuilt layer that the real surface needn't have. No binding energy was checked on a semiconductor. Against nine measured enthalpies of reactions among main-group gases, the bare electronic energies were off by a mean 2% (0.16 eV) in r²SCAN+rVV10, 8% in RPBE, 5% in rev-vdW-DF2 and 2% in HSE06. Against four of tungsten's fluorides, which also lack spin–orbit coupling, r²SCAN+rVV10 overbound by a mean 7% (0.9 eV). Removal energies haven't been checked against measurements, and aren't etch rates. They can jump by several eV between coverages, with how well the hole heals. Of about 1,600 whose remaining atoms another calculation also reached, a fifth were over 10% lower with the rest in its lowest known form. RPBE's removal energies can be far below the others'. In one test each on Si, TiN and HfO₂, relaxing the slabs in RPBE at its own volume raised them by 1, 5 and 19% (up to 0.65 eV), which closed under a fifth of that difference. A second search, twice as hard and from another seed, ended over 0.05 eV a cell above or below the first in 3 of 78 plain overlayers, and in 33 of 76 rebuilt layers. Those 33 differed by a median 3% of the mean reaction energy (0.04 eV), and four by over 10%. On the same structures and one k-point, VASP differed from our DFT code by a mean 0.7% in both 173 reaction energies (0.01 eV) and 100 removal energies (0.03 eV). Lower structures can still have been missed. A rebuilt layer's shift of levels depends on the structure that its search ended in, which all the methods share. In 76 such layers a second search moved it by a mean 22% (0.24 eV) in r²SCAN+rVV10, and by up to 2 eV, with a change of sign. It moved 78 plain overlayers' shifts by a mean 4%, and seven of those by 0.05 to 0.5 eV.", "lowest_structure_in_r²SCAN+rVV10": "Back bonds broken in the cell: 18. Added atoms that lie beneath a neighbour: 10. Atoms other than H, N, O, S and halogens that lie over 1.2 Å from the starting places that they best match: 2 In (up to 1.2 Å) and 6 P (up to 3.9 Å; 4 lifted by over 1.5 Å, and at most 3.1). With so many moved, another matching of the atoms could give far fewer broken and new bonds. New bonds among the surface's own atoms: 2 P–P.", "reaction_energies_eV (negative is downhill)": [{"reaction": "1/2 S₂(g) → S(surface)", "mean_from_the_starting_surface": {"r²SCAN+rVV10": -1.44, "RPBE": -0.97, "rev-vdW-DF2": -1.37, "HSE06": -1.24}, "methods_on_its_sign": "they agree", "mean_from_12_to_18_in_the_cell": {"r²SCAN+rVV10": -1.26, "RPBE": -0.71, "rev-vdW-DF2": -1.17, "HSE06": -1.01}}, {"reaction": "S(g) → S(surface)", "mean_from_the_starting_surface": {"r²SCAN+rVV10": -3.86, "RPBE": -3.31, "rev-vdW-DF2": -3.83, "HSE06": -3.57}, "methods_on_its_sign": "they agree"}, {"reaction": "H₂S(g) → S(surface) + H₂(g)", "mean_from_the_starting_surface": {"r²SCAN+rVV10": -0.62, "RPBE": -0.2, "rev-vdW-DF2": -0.6, "HSE06": -0.3}, "methods_on_its_sign": "they agree"}], "taking_off_an_atom": {"about": "The energy to take one atom of the surface into the gas, alone or with ligands from within 5 Å. PET-MAD-S ranked up to 12 unlike atoms that have enough within that reach, mostly with only their own and the nearest others, and DFT relaxed what the easiest of those left behind. That had no further search, so each value is an upper bound on its reaction's energy in this cell. A lone atom was taken from a modified site. Bonds and moves are net changes, since a like atom can drop into the hole. Only these products were tried.", "from_this_surface": [{"leaves_as": "In(g)", "its_unpaired_electrons_in_r²SCAN+rVV10": 1, "energy_eV": {"r²SCAN+rVV10": 7.14, "RPBE": 5.51, "rev-vdW-DF2": 6.29, "HSE06": 7.02}, "methods_on_the_sign": "they agree", "bonds_cut": {"In–P": 1, "In–S": 4}, "net_bonds_gained_by_the_rest": {"In–S": 1}, "atoms_tried": 2, "largest_move_of_the_rest_Å": 0.62, "doubts": ["Some of these results are doubtful; see the notes after them."], "notes_on_the_results": {"doubts": ["It has little or no gap in r²SCAN+rVV10, and the mesh was chosen for a slab with one."]}}], "from_the_starting_surface": [{"leaves_as": "In(g)", "its_unpaired_electrons_in_r²SCAN+rVV10": 1, "energy_eV": {"r²SCAN+rVV10": 5.54, "RPBE": 4.17, "rev-vdW-DF2": 4.62, "HSE06": 5.3}, "methods_on_the_sign": "they agree", "bonds_cut": {"In–P": 3}, "net_bonds_gained_by_the_rest": {"P–P": 2, "In–P": -2}, "atoms_tried": 2, "largest_move_of_the_rest_Å": 1.55, "with_the_rest_in_its_lowest_known_form": {"about": "Another calculation reached a lower structure of the remaining atoms, by taking InO off the surface with added O (1 in the cell). Getting there from this one may take several hops, which weren't calculated.", "energy_eV": {"r²SCAN+rVV10": 5.02, "RPBE": 3.9, "rev-vdW-DF2": 4.41, "HSE06": 4.75}}}]}, "the_modified_layer": {"about": "All in r²SCAN+rVV10, as means over each group. For the surface's own atoms, two numbers are the values before and after the modification. Bonds are judged by distance. A back bond joins two of the starting surface's atoms, other than H and terminal groups, and counts as broken once it's 25% longer or another atom has gone into it. ICOHP (more negative for a stronger covalent bond, and not a bond energy) and the bond order ICOBI come from our DFT code's own, still provisional projection, and compare only between bonds of the same elements. Bader's charges are left out where their basins are in doubt. Löwdin's depend on the projection, and show only trends.", "added_atoms": [{"atoms": "6 S, bonded to 1 In and 1 P", "height_over_those_Å": 1.09, "Bader_charge_e": -0.74, "Löwdin_charge_e": -0.28, "S–In": {"length_Å": 2.622, "range_Å": [2.5, 2.81], "ICOHP_eV": -3.78, "ICOBI": 0.6}, "S–P": {"length_Å": 2.04, "ICOHP_eV": -7.29, "ICOBI": 1.0}}, {"atoms": "4 S, bonded to 2 In and 1 P, with at least one of those over 0.6 Å above it", "height_over_those_Å": 0.31, "Bader_charge_e": -0.78, "Löwdin_charge_e": -0.2, "S–P": {"length_Å": 2.128, "ICOHP_eV": -6.28, "ICOBI": 1.0}, "S–In": {"length_Å": 2.67, "range_Å": [2.63, 2.71], "ICOHP_eV": -3.09, "ICOBI": 0.5}}, {"atoms": "2 S, bonded to 1 In and 1 P, with at least one of those over 0.6 Å above it", "height_over_those_Å": -0.19, "Bader_charge_e": -0.88, "Löwdin_charge_e": -0.26, "S–P": {"length_Å": 2.102, "ICOHP_eV": -6.09, "ICOBI": 0.83}, "S–In": {"length_Å": 2.524, "ICOHP_eV": -4.14, "ICOBI": 0.64}}, {"atoms": "2 S, bonded to 3 In, with at least one of those over 0.6 Å above it", "height_over_those_Å": 0.37, "Bader_charge_e": -0.94, "Löwdin_charge_e": -0.36, "S–In": {"length_Å": 2.532, "range_Å": [2.46, 2.64], "ICOHP_eV": -4.15, "ICOBI": 0.65}}, {"atoms": "2 S, bonded to 3 In", "height_over_those_Å": 0.42, "Bader_charge_e": -0.95, "Löwdin_charge_e": -0.34, "S–In": {"length_Å": 2.51, "range_Å": [2.46, 2.56], "ICOHP_eV": -4.23, "ICOBI": 0.67}}, {"atoms": "2 S, bonded to 2 P, with at least one of those over 0.6 Å above it", "height_over_those_Å": -0.58, "Bader_charge_e": -0.62, "Löwdin_charge_e": -0.07, "S–P": {"length_Å": 2.141, "ICOHP_eV": -5.43, "ICOBI": 0.94}}], "lowest_and_highest_added_atom_over_the_starting_top_Å": [-0.78, 2.48], "mean_distance_to_the_nearest_like_added_atom_Å": {"S": 3.35}, "the_surface's_atoms": [{"atoms": "6 In, bonded to 1 S of the added atoms", "rise_Å": -0.19, "Bader_charge_e": [0.93, 1.05], "change_of_Löwdin_charge_e": 0.06, "back_bonds_an_atom": {"before": 4.0, "kept": 3.0, "broken": 1.0}, "kept_back_bonds": {"to": "P", "length_Å": [2.563, 2.536], "ICOHP_eV": [-4.35, -4.53], "ICOBI": [0.75, 0.784]}}, {"atoms": "2 In, bonded to 3 S of the added atoms", "rise_Å": 0.69, "Bader_charge_e": [0.87, 1.31], "change_of_Löwdin_charge_e": 0.07, "back_bonds_an_atom": {"before": 3.0, "kept": 1.0, "broken": 2.0}, "kept_back_bonds": {"to": "P", "length_Å": [2.519, 2.593], "ICOHP_eV": [-4.55, -4.26], "ICOBI": [0.799, 0.74]}}, {"atoms": "4 In, bonded to 4 S of the added atoms", "rise_Å": 0.63, "Bader_charge_e": [0.87, 1.34], "change_of_Löwdin_charge_e": 0.04, "back_bonds_an_atom": {"before": 3.0, "kept": 1.0, "broken": 2.0}, "kept_back_bonds": {"to": "P", "length_Å": [2.519, 2.584], "ICOHP_eV": [-4.55, -4.17], "ICOBI": [0.799, 0.699]}}, {"atoms": "4 lifted P, bonded to 2 S of the added atoms", "rise_Å": 3.06, "Bader_charge_e": [-0.82, 0.62], "change_of_Löwdin_charge_e": 0.66, "back_bonds_an_atom": {"before": 3.0, "kept": 0.0, "broken": 3.0, "new": {"P": 1.0}}}, {"atoms": "2 P, bonded to 4 S of the added atoms", "rise_Å": 1.17, "Bader_charge_e": [-0.82, 1.55], "change_of_Löwdin_charge_e": 1.28, "back_bonds_an_atom": {"before": 3.0, "kept": 0.0, "broken": 3.0}}], "broken_back_bonds_in_the_cell": 18}, "levels_eV": {"about": "The edges are the highest filled and lowest empty levels on the mesh, from the vacuum over the top face. The whole slab's are often states of its untreated back, so the upper half's take only levels with a third or more of their weight above about the starting slab's middle, and can jump by 1 eV or more as a level crosses that share. They are a thin slab's, which may be surface states, and aren't the bulk's ionisation energy or electron affinity.", "edges": {"r²SCAN+rVV10": {"before": {"whole_slab": [-5.41, -4.01], "upper_half": [-5.41, -4.01]}, "after": {"whole_slab": [-6.06, -4.72], "upper_half": [-6.15, -4.72]}}, "HSE06": {"before": {"whole_slab": [-5.6, -3.83], "upper_half": [-5.6, -3.83]}, "after": {"whole_slab": [-6.3, -4.56], "upper_half": [-6.48, -4.56]}}}, "rise_of_the_vacuum_level_over_the_held_atoms'_potential": {"r²SCAN+rVV10": 0.57, "RPBE": 0.58, "rev-vdW-DF2": 0.55, "HSE06": 0.62}}, "other_structures": {"others_that_r²SCAN+rVV10_relaxed_to_within_0.01_to_0.2_eV_a_cell": 3}, "structure": {"about": "Relaxed in r²SCAN+rVV10, in Cartesian Å, and without its 36 deepest atoms.", "cell": [[12.486, 0.0, 0.0], [0.0, 11.772, 0.0], [0.0, 0.0, 28.0]], "added": ["S 4.21 7.13 13.26", "S 4.11 1.24 13.26", "S 12.18 6.87 12.85", "S 8.63 0.99 12.85", "S 8.81 7.20 12.79", "S 12.00 1.31 12.79", "S 2.38 10.26 12.12", "S 5.95 4.37 12.12", "S 5.78 10.28 12.01", "S 2.55 4.39 12.01", "S 10.64 9.81 12.00", "S 10.17 3.92 12.00", "S 6.25 7.29 10.33", "S 2.07 1.40 10.33", "S 2.33 7.41 10.29", "S 6.00 1.52 10.29", "S 10.55 6.99 10.00", "S 10.26 1.11 10.00"], "others": ["P 2.98 11.30 13.87", "P 5.34 5.41 13.87", "P 5.25 11.29 13.81", "P 3.07 5.41 13.81", "P 10.58 7.78 11.95", "P 10.23 1.90 11.95", "In 0.26 11.39 11.03", "In 8.06 5.51 11.03", "In 7.76 11.59 10.82", "In 0.57 5.71 10.82", "In 4.28 5.76 10.49", "In 4.05 11.64 10.49", "P 8.28 4.44 8.63", "P 0.04 10.33 8.63", "P 8.24 10.28 8.63", "P 0.09 4.40 8.63", "In 10.40 3.08 8.43", "In 10.41 8.96 8.43", "P 4.16 4.33 8.40", "P 4.16 10.22 8.39", "In 2.09 2.86 8.35", "In 6.23 8.75 8.35", "In 2.06 8.82 8.29", "In 6.27 2.93 8.29"]}, "run_times": ["r²SCAN+rVV10 relaxation of the starting surface in our DFT code, with other functionals' single points (60 atoms): 1,436 s on 16 vCPUs (AMD EPYC 9755).", "r²SCAN+rVV10 relaxations of a gas in our DFT code, with other functionals' single points, 5 runs (1 to 3 atoms): 29 to 690 s each on 8 vCPUs (AMD EPYC).", "relaxations with the treatment undone, on the learned potential PET-MAD-S (1.6): 14 s on 16 vCPUs (Intel Xeon 6975P-C).", "r²SCAN+rVV10 relaxations of the surfaces that products leave behind, in our DFT code, with other functionals' single points, 2 runs (59 to 77 atoms): 3,367 to 21,662 s each on 16 vCPUs (AMD EPYC, Intel Xeon Platinum 8488C).", "HSE06 single points in our DFT code, from r²SCAN+rVV10's states (59 atoms): 3,872 s on 32 vCPUs (AMD EPYC 9755).", "basin hopping on the learned potentials PET-MAD-XS and PET-MAD-S (1.6), 4 runs (78 atoms): 1,389 to 2,522 s each on 16 vCPUs (AMD EPYC).", "random changes to structures, with no calculation: 5 s on 4 vCPUs (AMD EPYC).", "relaxations with a learned potential, and not DFT, 2 runs (78 atoms): 2 to 6 s each on one shared H100.", "r²SCAN+rVV10 relaxations of a coverage's candidates in our DFT code, with other functionals' single points (78 atoms): 6,205 s on 16 vCPUs (Intel Xeon 6975P-C).", "HSE06 single points in our DFT code, from r²SCAN+rVV10's states (77 atoms): 132 s on one H100."]}